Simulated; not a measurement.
{"formula": "K2MoH7", "space_group": "C2/c", "property": "band gap and magnetic moments under pressure", "method": {"name": "r²SCAN, from cells of slightly less and more volume with the shape and atoms relaxed, at 0 K", "program": "dft", "known_error": "In our tests of r²SCAN on nine mostly stiff crystals without moments, the gap's dE/d ln V was on average 1.0 eV from the measured one and its dE/dP 7 meV per GPa, though a soft crystal's error per GPa can be many times that, and those tests say nothing of a magnet's slopes."}, "notes": ["The remaining notes are on the crystal's structure and ground state.", "r²SCAN can choose the wrong magnetic order, or give one to a crystal that really has none."], "caution": "The crystal's structure or ground state is in some doubt; see the notes after the results.", "values": {"gap_slope_with_pressure_meV_per_GPa": -26.6, "gap_slope_with_log_volume_eV": 1.03, "least_direct_gap_slope_with_log_volume_eV": -1.15, "log_moment_slope_with_log_volume": 0.27, "hydrostatic_bulk_modulus_GPa": 38.9}, "structure": {"cell": {"a": 12.434, "b": 6.228, "c": 6.661, "beta": 121.55}, "sites": [["K", "8f", 0.1699, 0.022, 0.1459], ["Mo", "4e", 0, 0.4844, 0.25], ["H", "4e", 0, 0.2005, 0.25], ["H", "8f", 0.0614, 0.4004, 0.0513], ["H", "8f", 0.1027, 0.2967, 0.8012], ["H", "8f", 0.1537, 0.3807, 0.4282]], "relaxed_in": "r²SCAN", "starting_structure": "a calculated one from the Alexandria database"}, "ground_state": {"method": "r²SCAN", "program": "dft", "energy_above_hull_meV_per_atom": 4, "band_gap_eV": 0.92, "magnetic_order": "ferromagnetic", "kind_of_order_is_decided_in_this_method": false}, "notes_on_the_results": {"notes": ["With 2% less and more volume (steps of 0.02 in ln V), and the shape and atoms relaxed, in the same magnetic order, the pressure changes by +0.81 and −0.74 GPa, which is a bulk modulus of 38.9 GPa. Each 1% of volume changes a by 0.33%, b by 0.37% and c by 0.24%, and the angles too.", "The r²SCAN gap changes by −21 meV when squeezed and by +20 meV when stretched, so dE/d ln V is 1.03 eV and dE/dP is −26.6 meV per GPa.", "The least direct gap changes by +23 meV when squeezed and by −23 meV when stretched, so its dE/d ln V is −1.15 eV and its dE/dP is 29.7 meV per GPa.", "The integral of the spin density's size, which is 0.13 μB per atom, changes by −0.54% when squeezed and by +0.53% when stretched, so d ln m/d ln V is 0.27. The net moment doesn't change.", "The remaining notes are on the crystal's structure and ground state.", "The magnetic order is undecided, since the lowest states are too close to rank with confidence.", "Without a U, the gap in r²SCAN of a compound with moments on an open d shell can be several times too narrow."]}, "run_times": {"this_property": ["r²SCAN relaxation in a fixed cell, 7 runs (20 atoms, 180 k-points, spin-polarised): from 15 s (1 step) to 44 s (2 steps) on 16 vCPUs (Intel Xeon), summing to 3.0 min.", "r²SCAN single point with band energies, 3 runs (20 atoms, 180 k-points, bands at 52 k-points, spin-polarised): 17 to 23 s each on 16 vCPUs (Intel Xeon), summing to 60 s.", "Together these used 65 vCPU-minutes."]}}